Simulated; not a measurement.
{"formula": "Hg3ZnS4", "space_group": "P-43m", "property": "self-trapping of a carrier as a small polaron", "of": {"carrier": "electron"}, "method": {"name": "r²SCAN+rVV10 supercell at one k-point, searched from several distortions in PBEsol, with the carrier's self-interaction avoided by taking its energy from an orbital of the distorted, neutral cell and its forces from a run with a twentieth of it", "program": "VASP 6.6.1, with our DFT code for the permittivities", "known_error": "In 34 cases in oxides and halides, of which only three were free holes, it agreed with measurement on whether a carrier traps itself."}, "notes": ["A starting distortion around a single atom was calculated for Hg, and for no other element.", "The values leave out spin–orbit coupling."], "caution": "The crystal's structure or ground state is in some doubt; see the notes after the results.", "values": {"trapping_energy_eV": 0.0}, "structure": {"cell": {"a": 5.757}, "sites": [["Hg", "3c", 0, 0.5, 0.5], ["Zn", "1a", 0, 0, 0], ["S", "4e", 0.2343, 0.2343, 0.2343]], "relaxed_in": "r²SCAN+rVV10", "starting_structure": "a calculated one from the Alexandria database"}, "ground_state": {"method": "r²SCAN+rVV10", "program": "our DFT code", "energy_above_hull_meV_per_atom": 42, "magnetic_order": "none"}, "notes_on_the_results": {"notes": ["The supercell has 48 atoms, and its images lie 10.0 Å apart. In that cell, at one mean-value k-point, away from Γ, VASP relaxed two starting distortions with PBEsol, in which none bound the electron, and then the likeliest of them with r²SCAN+rVV10. In r²SCAN+rVV10, at that k-point, the undistorted cell's lowest empty orbital is 60% on S, 34% on Hg and 6% on Zn, counting only what lies within spheres about the atoms, which would miss much of it if it is s-like.", "No self-trapped electron was found. From the likeliest starting structure it spread too far to count as localised in both functionals, even when the forces that it exerts on the atoms were artificially increased. So the trapping energy is given as 0. A large polaron, wider than the cell, isn't ruled out.", "The remaining notes are on the crystal's structure and ground state.", "In r²SCAN+rVV10, a gap as narrow as this crystal's is often half the real one, or less."]}, "run_times": {"this_property": ["Our DFT code, r²SCAN single point, 2 runs (8 atoms): 4 s (54 k-points) and 6 s (256 k-points) on 4 vCPUs (AMD EPYC).", "Our DFT code, r²SCAN single point with band energies, 2 runs (8 atoms, 128 k-points): 5 s (bands at 2 k-points) and 12 s (bands at 48 k-points) on 4 vCPUs (AMD EPYC).", "Our DFT code, r²SCAN DFPT permittivity and Born charges with their ground state (8 atoms, 54 k-points): 1.7 min on 4 vCPUs (AMD EPYC).", "Our DFT code, r²SCAN DFPT Γ-point phonons with their ground state (8 atoms, 54 k-points): 9.4 min on 4 vCPUs (AMD EPYC).", "pydefect, finite-size charge corrections: 3 s on 4 vCPUs (AMD EPYC)."]}}